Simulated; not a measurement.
{"formula": "AgC6F5", "space_group": "Cmcm", "property": "effective masses", "method": {"name": "r²SCAN+rVV10 without spin–orbit coupling or phonons, as the bare bands' conductivity masses, averaged over each edge's carriers at 300 K", "program": "The DFT code and BoltzTraP2 26.3.1", "known_error": "In our tests against HSE06 with spin–orbit coupling, r²SCAN's mean masses were 8% off for the electrons of 12 semiconductors and 13% off for the holes of nine, which were mostly too light."}, "notes": ["A carrier's mass is the harmonic mean over directions.", "The distance to the next band is the least at one k-point, among the states within 0.1 eV of the edge.", "Coordinates of k are in the reciprocal axes of the conventional cell.", "The remaining notes are on the crystal's structure and ground state.", "r²SCAN+rVV10 puts Cu's and Ag's filled d levels too high, so such a compound's gap is typically 1 to 2 eV too narrow, and can close."], "values": {"electron_mass_mₑ": 1.7, "electron_masses_by_direction_mₑ": {"along c": 0.81, "along b": 2.4, "along a": 8.6}, "electron_density_of_states_mass_mₑ": 5.4, "effective_density_of_conduction_states_at_300_K_per_cm3": 3.2e+20, "conduction_bottom_at": "near k = (0.06, 0.61, 0.37)", "distance_to_the_next_conduction_band_eV": 0.0, "hole_mass_mₑ": 1.0, "hole_masses_by_direction_mₑ": {"along b": 0.66, "along c": 0.74, "along a": 8.4}, "hole_density_of_states_mass_mₑ": 1.5, "effective_density_of_valence_states_at_300_K_per_cm3": 4.8e+19, "valence_top_at": "zone-boundary point k = (0, 1, 0)", "distance_to_the_next_valence_band_eV": 0.41}, "structure": {"cell": {"a": 9.678, "b": 11.279, "c": 5.517}, "sites": [["Ag", "4a", 0, 0, 0], ["C", "4c", 0, 0.1503, 0.25], ["C", "4c", 0, 0.4008, 0.25], ["C", "8g", 0.1216, 0.2168, 0.25], ["C", "8g", 0.1239, 0.3393, 0.25], ["F", "4c", 0, 0.5186, 0.25], ["F", "8g", 0.2429, 0.3996, 0.25], ["F", "8g", 0.245, 0.1619, 0.25]], "relaxed_in": "r²SCAN+rVV10", "starting_structure": "a measured one from the Crystallography Open Database"}, "ground_state": {"method": "r²SCAN+rVV10", "program": "dft", "energy_above_hull_meV_per_atom": 391, "magnetic_order": "none"}, "run_times": {"this_property": ["r²SCAN+rVV10 single point with band energies, 6 runs (24 atoms, 32 k-points): from 14 s (bands at 241 k-points) to 43 s (bands at 320 k-points) on 16 vCPUs, summing to 2.7 min.", "r²SCAN+rVV10 single point with band energies (24 atoms, 32 k-points, bands at 1 k-point): 23 s on 4 vCPUs (Intel Xeon).", "BoltzTraP2, band interpolation and Boltzmann transport (24 atoms, 4 bands, 751 irreducible k-points): 15 s on 4 vCPUs (AMD EPYC).", "Together these used 46 vCPU-minutes."]}}